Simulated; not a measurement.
{"formula": "Li3BiZn2O6", "space_group": "C2/m", "property": "refractive index and optical absorption", "method": {"name": "r²SCAN by independent particles, moved to HSE06's gap, without excitons, local fields, phonons or spin–orbit coupling", "program": "dft", "known_error": "In our tests on 54 crystals with direct gaps over 1.2 eV, it missed the refractive index measured below the gap by 3% on average, while Abbe numbers were about a quarter too high, and absorption near the edge was often only half the measured."}, "notes": ["If p, d or f levels of Bi form a band edge, spin–orbit coupling mixes them, which can brighten a weak or forbidden transition, though not one that parity forbids, and can shrink the spread between polarisations.", "The onsets share the error of HSE06's gap. In our tests on 31 oxides and halides of Zn, Cd, Ga, In, Ge, Sn or Sb, HSE06's gap was nearly always narrower than the measured one, by 0.55 eV on average.", "The remaining notes are on the crystal's structure and ground state.", "The gap of an oxide of Zn, Cd, In or tetravalent Sn in r²SCAN is often half the real one."], "values": {"refractive_index_at_long_wavelengths": 1.98, "electronic_permittivity": 3.93, "refractive_index_at_589_nm": 2.04, "refractive_index_at_589_nm_by_polarisation": {"nearly perpendicular to the ab plane": 1.99, "along b": 2.05, "at 6° from a": 2.06}, "birefringence_at_long_wavelengths": 0.062, "birefringence_at_589_nm": 0.066, "abbe_number": 24, "onset_of_direct_absorption_at_1_per_μm_eV": 3.9, "onset_above_band_gap_eV": 0.8, "onset_of_direct_absorption_at_10_per_μm_eV": 4.19, "direct_absorption_at_589_nm_per_μm": 0, "efficiency_of_an_ideal_solar_cell_0.5_μm_thick_by_direct_absorption_percent": 0.5}, "structure": {"cell": {"a": 5.317, "b": 9.213, "c": 5.226, "beta": 109.61}, "sites": [["Li", "2a", 0, 0, 0], ["Li", "4g", 0, 0.3213, 0], ["Bi", "2d", 0, 0.5, 0.5], ["Zn", "4h", 0, 0.1662, 0.5], ["O", "4i", 0.2487, 0, 0.7348], ["O", "8j", 0.2425, 0.3354, 0.7395]], "relaxed_in": "r²SCAN", "starting_structure": "a calculated one, made by putting other elements into a structure from the Materials Project or the Crystallography Open Database and relaxing it with the learned potential PET-OMat"}, "ground_state": {"method": "r²SCAN", "program": "dft", "energy_above_hull_meV_per_atom": 18, "magnetic_order": "none"}, "notes_on_the_results": {"notes": ["Every transition is moved up by 1.13 eV, which makes the least direct gap 3.21 eV, as in HSE06. The band gap in HSE06 is 3.11 eV, and without phonons nothing is absorbed between the two.", "The transition across r²SCAN's least direct gap, at Γ, is forbidden or nearly so: its Kane energy 2|p|²/m is under 0.01 eV. The first transition at that point whose mean Kane energy is 1 eV or more lies 0.74 eV higher.", "Direct absorption that is under 1 per μm, but can still matter in a thick piece, begins at the least direct gap of 3.21 eV.", "Some polarisation reaches 1 per μm at 3.82 eV, and at 3.93 eV all of them do, a spread of 0.11 eV. The first polarisation lies at 16° from a and the last along b, 90° apart.", "Up to 10 eV, the mean ε₂, smoothed by 0.1 eV, has peaks of 2.3 at 4.5 eV, 2.1 at 6.2 eV, 3.6 at 7.3 eV and 5.1 at 9.3 eV.", "Sunlight (AM1.5G) offers 1.3 mA/cm² above the band gap of 3.11 eV, of which a film 500 nm thick on a mirror, with no reflection at its front, absorbs 0.2 by direct transitions. With only the radiative loss of a perfect absorber with that gap, a film's efficiency would be 0.5%."]}, "run_times": {"this_property": ["HSE06 single point with band energies (12 atoms, 80 k-points, bands at 5 k-points): 9 s on 16 vCPUs (AMD EPYC).", "r²SCAN single point with independent-particle optics (12 atoms, 135 k-points, 72 bands, k·p interpolation between the k-points): 77 s on 4 vCPUs (Intel Xeon).", "r²SCAN single point with independent-particle optics (12 atoms, 135 k-points, 1 k-point for the optics, 17 empty bands): 16 s on 4 vCPUs (Intel Xeon).", "Together these used 8.6 vCPU-minutes."]}}